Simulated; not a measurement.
{"formula": "Y2Ni3CuP4", "space_group": "P-4m2", "property": "orbital make-up of the electronic states", "method": {"name": "r²SCAN, with Löwdin's projections of the states", "program": "our DFT code", "known_error": "In our tests on 61 crystals, our DFT code and VASP agreed within 0.05 eV on a centre and 1 point on a share nine times in ten, but another choice of orbitals often changes a share by 10 to 60% of itself, and typically moves a centre by 0.1 eV, or by 0.3 for an early metal's d and 0.7 for a metal's p."}, "notes": ["Our DFT code projects the states on free atoms' orbitals, made orthogonal by Löwdin's method, and our own script averages over energy, so counts and shares are approximate.", "A shell's centre is the mean energy of the middle 80% of its filled states, over all its element's atoms, and its marks are the means around their 10% and 90% points. Its count includes its share of the bonds, so a formally empty shell has one too.", "Energies are from the Fermi level, and states are counted down to −12 eV, or −17 for Y 4d and P 3p. A shell may have gaps between its marks, so its centre is a mean and needn't be a level. Weight in a distant band can pull a mark far out, and the centre too.", "Densities of states are of both spins, and are converged to about 5%, except beside narrow peaks and in dips. Those at the Fermi level are averaged over about 0.1 eV, so beside a steep edge they take in its tail.", "The rest of the states lies in shells that aren't named, such as most elements' outer s, or in no orbital, as between the atoms. Most metals' empty p shells aren't projected on, so their neighbours' counts and shares take in part of that weight.", "The d shell of Y is wide enough to take in part of the neighbours' states, so its weight in the filled states and at the Fermi level can be too high."], "values": {"filled_shells": {"Y 4d": {"electrons_per_atom": 2.3, "centre_eV": null, "lower_mark_eV": null, "upper_mark_eV": -0.8}, "Ni 3d": {"electrons_per_atom": 8.8, "centre_eV": -2.77, "lower_mark_eV": -5.0, "upper_mark_eV": -1.2}, "Cu 3d": {"electrons_per_atom": 9.7, "centre_eV": -3.98, "lower_mark_eV": -5.3, "upper_mark_eV": -2.5}, "P 3p": {"electrons_per_atom": 3.8, "centre_eV": -4.88, "lower_mark_eV": -7.3, "upper_mark_eV": -1.5}}, "states_at_the_fermi_level_per_eV_per_atom": 0.3, "mean_states_per_eV_per_atom_in_ranges_from_the_fermi_level": {"−1.5 to 0 eV": 0.51, "−0.3 to 0 eV": 0.3, "0 to 0.3 eV": 0.29, "0 to 1.5 eV": 0.29}, "shares_at_the_fermi_level_percent": {"Ni 3d": 39, "P 3p": 31, "Y 4d": 17, "Cu 3d": 4, "the rest": 9}, "states_at_the_fermi_level_per_eV_per_atom_of_its_element": {"Y 4d": 0.25, "Ni 3d": 0.39, "Cu 3d": 0.11, "P 3p": 0.23}}, "structure": {"cell": {"a": 3.985, "c": 9.099}, "sites": [["Y", "2g", 0, 0.5, 0.2544], ["Ni", "1a", 0, 0, 0], ["Ni", "2g", 0, 0.5, 0.6141], ["Cu", "1b", 0.5, 0.5, 0], ["P", "1c", 0.5, 0.5, 0.5], ["P", "1d", 0, 0, 0.5], ["P", "2g", 0, 0.5, 0.8638]], "relaxed_in": "r²SCAN", "starting_structure": "a calculated one from the Alexandria database"}, "ground_state": {"method": "r²SCAN", "program": "our DFT code", "energy_above_hull_meV_per_atom": 36, "magnetic_order": "none"}, "notes_on_the_results": {"notes": ["Part of Y 4d lies far down, among the s bands, which pull its lower mark down to −10.4 eV, and can pull its centre too, which comes out at −3.80 eV, so neither is given as a value.", "Within 1.5 eV of the Fermi level the density of states, per eV and atom and averaged over about 0.1 eV, is highest (0.78) at −1.40 eV. Within 1.5 eV of the Fermi level it is lowest (0.20) at +0.95 eV."]}, "run_times": {"this_property": ["Our DFT code, r²SCAN single point with density of states (10 atoms, 324 k-points, 2,312-point k-mesh for the density of states): 29 s on 16 vCPUs (AMD EPYC)."]}}